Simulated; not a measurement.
{"formula": "CaIn2F8", "space_group": "C2/m", "property": "lattice thermal conductivity", "of": {"temperature_K": 600}, "method": {"name": "the phonons' Boltzmann equation with three-phonon, four-phonon and isotope scattering, and wave-like tunnelling between branches, on forces from r²SCAN", "program": "The DFT code, phono3py 4.13 and FourPhonon 1.3, with our own scripts for the force constants", "known_error": "In our tests near 300 K, some in PBEsol, crystals that were too anharmonic for this method or had imaginary modes came out at 0.3 to 4 times the measured value."}, "notes": ["The crystal is taken as perfectly ordered, and any mixing of its elements on one kind of site, as in a solid solution, would usually lower the conductivity, and greatly if their masses differ widely.", "An element's sites are numbered in the order in which the structure lists them.", "Wavevectors q are in the reciprocal axes of the conventional cell.", "The remaining notes are on the crystal's structure and ground state.", "The gap of a halide in r²SCAN is typically 25 to 35% too narrow, by our tests."], "caution": "Some of these results are doubtful; see the notes after them.", "values": {"conductivity_W_per_m_K": null}, "structure": {"cell": {"a": 8.886, "b": 6.689, "c": 5.512, "beta": 103.21}, "sites": [["Ca", "2a", 0, 0, 0], ["In", "4i", 0.3192, 0, 0.5561], ["F", "4i", 0.1883, 0, 0.811], ["F", "4i", 0.438, 0, 0.2683], ["F", "8j", 0.1433, 0.1921, 0.3206]], "relaxed_in": "r²SCAN", "starting_structure": "a calculated one from the Alexandria database"}, "ground_state": {"method": "r²SCAN", "program": "dft", "energy_above_hull_meV_per_atom": 33, "magnetic_order": "none"}, "notes_on_the_results": {"notes": ["The conductivity isn't settled, since at 600 K the calculated widths of its phonons are on average 13.7% of their frequencies, and we trust this perturbation theory only up to 8%. Without four-phonon scattering, whose calculated rates are unsure once they are so high, the mean width would be 8.5%. The fitted force constants give no imaginary phonon.", "The solution itself came to 1.34 W/(m K), as a mean over directions. That and the figures below may be far off, and count as no values. In our tests, crystals that were too anharmonic mostly came out at 0.4 to 0.9 times their measured conductivities, but CuI at 4 times. The force constants were fitted to the forces in 128 randomly displaced supercells, with Born charges found by perturbation theory with r²SCAN.", "By direction, the solution came to 1.54 W/(m K) along a, 1.42 along b and 1.17 along c, and its principal values are 0.96, 1.42 and 1.63. The lowest lies 21° from the normal to a and b.", "The heat capacity is 2.74 MJ/(m³ K). In displacements as large as classical thermal motion's, the cubic forces are 29% of the harmonic ones. The strongest bonds set that figure, which says little of a loosely held atom. Over all the modes, most of which carry little heat, the phonons' widths are on average 13.7% of their frequencies, and would be 8.5% without four-phonon scattering. Four-phonon collisions make 35% of the scattering of those that carry the heat.", "Half of the heat is carried by phonons below 49 cm⁻¹, and nine tenths below 240, in a spectrum that reaches 624 and whose widest gap runs from 492 to 552. Half is carried by free paths of over 3.1 nm, in modes that hold 1.2% of the heat capacity. Half is carried by phonons that are faster than 2.5 km/s, and half by those that live longer than 1.0 ps. These medians follow whichever modes still carry the heat, so more scattering can raise them.", "By frequency, in steps of 50 cm⁻¹ from zero, the shares of the heat are 51, 20, 11, 5, 3, 1, 3 and 2%, with 4% above 400. By branch, counted from the lowest at each wavevector, the first 6 carry 31, 25, 10, 3, 2 and 4%, and the other 27 together 26%.", "These are the 8 modes with the largest shares of the heat on this mesh of 630 wavevectors, each with its number of equivalent wavevectors, its frequency, speed and lifetime, and their joint share: branch 1 at q = (0, 1/7, 1/9), ×4, 25 cm⁻¹, 4.4 km/s, 5.5 ps, 3.7%; branch 2 at q = (0, 0, 1/9), ×2, 22 cm⁻¹, 5.3 km/s, 6.6 ps, 3.6%; branch 2 at q = (0, 1/7, 1/9), ×4, 29 cm⁻¹, 2.8 km/s, 6.7 ps, 1.8%; branch 1 at q = (0, 0, 1/9), ×2, 14 cm⁻¹, 2.2 km/s, 19 ps, 1.8%; branch 3 at q = (0, 0, 1/9), ×2, 29 cm⁻¹, 4.6 km/s, 4.4 ps, 1.8%; branch 1 at q = (1/5, 0, 1/9), ×2, 21 cm⁻¹, 4.2 km/s, 5.5 ps, 1.6%; branch 2 at q = (0, 1/7, 0), ×2, 19 cm⁻¹, 2.7 km/s, 10 ps, 1.5%; branch 1 at q = (0, 1/7, 0), ×2, 12 cm⁻¹, 1.7 km/s, 22 ps, 1.4%. The modes nearest Γ also stand for the longer waves that the mesh misses, so their shares, and those of the lowest frequencies, depend on the mesh. The four-phonon rates are sampled at random, so the lifetime and share of a mode that is scattered mostly that way can be far off.", "It would be 40% higher without four-phonon scattering, the same with one isotope of each element, and the same by relaxation times, which treat every collision as resisting the flow. Tunnelling between modes gives 46% of it, or 0.61 W/(m K), which is left out of the shares of the heat above. Our own correction for the longest sound waves, which phono3py's mesh samples poorly, gives 6% of the conductivity. In grains of 100 nm, whose walls scatter every phonon, it is 1.27 W/(m K), or 95% as much. That includes 0.61 W/(m K) of tunnelling, which was calculated again with the walls' scattering added to the modes' widths. Of the heat in those grains, tunnelling aside, half is carried below 52 cm⁻¹ and nine tenths below 265, and the lowest three branches carry 63%. With tunnelling, the conductivity within such a grain is 1.46 W/(m K) along a, 1.37 along b and 1.10 along c. Tunnelling isn't calculated again for the mean values without four-phonon scattering and with one isotope of each element, but is held at 0.61 W/(m K).", "By the fitted force constants, the lowest optical mode at Γ is 66 cm⁻¹, with 97% of its kinetic energy on F (46% on F1 and 41% on F3); and the lowest mode of the waves that double the cell, at q = (1, 0, 1/2), is 32 cm⁻¹, with 61% of its kinetic energy on In, 27% on F (18% on F3) and 12% on Ca. Under 40 cm⁻¹ the fit can be off by tens of cm⁻¹, and can hide a weak instability. A mode can be low because its atoms are heavy, so these shares needn't show which atom is held most loosely.", "At 600 K its phonons are strongly damped. Heat then also shifts their frequencies, which is left out, and can change the value by a third or more.", "A separate calculation of its harmonic spectrum, by frozen waves, found no imaginary mode at its own wavevectors."]}, "run_times": {"this_property": ["Drawing of randomly displaced supercells: 2 s on 4 vCPUs (AMD EPYC).", "r²SCAN single point, 34 runs: from 7 s to 27 s (both of those: 55 atoms, 2×2×2 k-mesh) on 16 vCPUs, summing to 5.5 min.", "r²SCAN single point, 98 runs: from 10 s (44 atoms, 4 k-points) to 24 s (55 atoms, 6 k-points) on 4 vCPUs (AMD EPYC), summing to 27 min.", "r²SCAN DFPT permittivity and Born charges with their ground state (11 atoms, 60 k-points, further k-points of its own for the field's response): 11 s on 16 vCPUs (AMD EPYC).", "phono3py and FourPhonon, phonon Boltzmann transport with three-phonon scattering and randomly sampled four-phonon processes, after a fit of force constants to given forces (11 atoms, 630 three-phonon q-points): 6.6 min on 16 vCPUs (AMD EPYC).", "Together these used 5.1 vCPU-hours."]}}